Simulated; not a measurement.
{"material": "Rh(111) on KCl(001) (rock salt structure)", "family": "metal films on oxides and halides", "design": {"metal": "Rh(111)", "substrate": "KCl(001)"}, "interface": "Rh(111) on KCl(001) (rock salt structure)", "metal_structure": "fcc", "model": "A clean film on a clean face, at 0 K. It is strained to a common cell with at least six of its atoms to a layer, and never to a smaller one or a multiple of that, even where the two lattices match, so it usually meets the face at many different sites. The work of adhesion is the work to part them, or twice the metal's surface energy if that is less. The contact angle follows from it by the Young–Dupré equation.", "method": "r²SCAN+rVV10 with PAW at 450 eV, in the DFT code. The learned potential PET-MAD searched for the face's reconstruction and the film's placing, and DFT relaxed the lowest that it found, with the ceramic's lower half held and the film's outer layers rigid. There is no dipole correction. Each material's crystal and surface energy, and an insulator's band edges, were calculated once beforehand, and aren't among this design's timed runs.", "check_against_measurements": {"summary": "The work of adhesion was compared with published wetting, mostly read at second hand (Harding 1970, Ogino 1973, Li 1992, Gladkikh 2015, and others). Nearly all is of liquid drops, whose works were divided by 0.78, the median ratio of the liquids' measured tensions to the calculated surface energies. On 46 pairs, changes were 0.73 J/m² off, against 0.84 for predicting none, but changes of substrate alone were no better than predicting none, and Fe, Co and Ni on silica came out about 1 J/m² too low. So the least change is supported only for a change of metal. A single contact angle, fitted to all pairs, does better, at 0.60. Pairs that reacted in the laboratory were left out, though some are allowed here, such as Ti on MgO. The angle was not scored, and the height and the barrier are unchecked. Three pairs that were found later, on Y₂O₃ and BaTiO₃, were missed by 0.4 to 0.6 J/m², and leave those figures nearly as they are. Only 16 of the listed crystals were compared, so the rest are unchecked, as are films of Sb, Bi and compounds.", "properties": {"work of adhesion": {"bar": "missed, with an error in a change of 0.73 J/m² where at most 0.45 was allowed, and 73% of signs right where 80% were needed", "least_change_taken_as_resolved": "0.8 J/m²"}}, "failed": {"a work of adhesion's change between two substrates": "an error in a change of 0.68 J/m², against a bar of 0.45 and 0.60 for predicting no change"}}, "work_of_adhesion_J_per_m2": 0.52, "work_to_part_J_per_m2": 0.52, "work_to_part_before_sides_relax_J_per_m2": 0.58, "work_to_part_by_PET_MAD_J_per_m2": 0.27, "given_back_as_sides_relax_J_per_m2": {"film": 0.03, "ceramic": 0.03}, "contact_angle_degrees": 143, "metal_surface_energy_J_per_m2": 2.67, "ceramic_surface_energy_mean_of_both_faces_J_per_m2": 0.21, "first_layer_above_highest_ceramic_atom_angstrom": 2.65, "first_layer_to_nearest_ceramic_atom": {"Rh–K": {"least_angstrom": 3.12, "mean_angstrom": 3.54, "film_atoms": 15, "film_atoms_near_the_least": 6, "near_means_within_angstrom": 0.35}, "Rh–Cl": {"least_angstrom": 2.57, "mean_angstrom": 3.41, "film_atoms": 15, "film_atoms_near_the_least": 2, "near_means_within_angstrom": 0.35}}, "in_the_top_angstrom_of_a_cell_of_the_bare_face": "1 Cl and 1 K", "area_angstrom2": 97.2, "film_principal_strains": [0.041, 0.0017], "angle_as_laid_between_film_shortest_in_plane_bond_and_face_shortest_repeat_degrees": 12.5, "k_mesh": [3, 3, 1], "electron_barrier_with_HSE06_edges_eV": 2.86, "ceramic_HSE06_gap_on_its_mesh_eV": 6.6, "barrier_range_over_the_middle_atoms_eV": 0.35, "barrier_definition": "The bulk's HSE06 conduction edge, lined up on the electrostatic potential at the slab's middle atoms, less the slab's r²SCAN+rVV10 Fermi level. The range is the span of those atoms' line-ups. That span is between single sites of a thin, relaxed slab, and isn't the mean's error. In 173 test designs the innermost atoms alone moved the mean by at most about 0.25 eV.", "bulk_HSE06_and_r2SCAN_edges_seconds_on_16_CPUs": 6, "structure_relaxed_by_PET_MAD": {"cell_angstrom": [[4.409, 8.818, 0.0], [-8.818, 4.409, 0.0], [0.0, 0.0, 26.772]], "elements": ["K", "K", "K", "K", "K", "Cl", "Cl", "Cl", "Cl", "Cl", "K", "K", "K", "K", "K", "Cl", "Cl", "Cl", "Cl", "Cl", "K", "K", "K", "K", "K", "Cl", "Cl", "Cl", "Cl", "Cl", "Rh", "Rh", "Rh", "Rh", "Rh", "Rh", "Rh", "Rh", "Rh", "Rh", "Rh", "Rh", "Rh", "Rh", "Rh", "Rh", "Rh", "Rh", "Rh", "Rh", "Rh", "Rh", "Rh", "Rh", "Rh", "Rh", "Rh", "Rh", "Rh", "Rh", "Rh", "Rh", "Rh", "Rh", "Rh", "Rh", "Rh", "Rh", "Rh", "Rh", "Rh", "Rh", "Rh", "Rh", "Rh", "Rh", "Rh", "Rh", "Rh", "Rh", "Rh", "Rh", "Rh", "Rh", "Rh", "Rh", "Rh", "Rh", "Rh", "Rh"], "positions_angstrom": [[-2.203, 6.613, 5.518], [-2.203, 11.022, 5.518], [-6.612, 6.613, 5.518], [2.206, 6.613, 5.518], [-2.203, 2.204, 5.518], [-4.409, 4.409, 5.5], [-4.409, 8.818, 5.5], [-8.818, 4.409, 5.5], [0.0, 4.409, 5.5], [0.0, 8.818, 5.5], [-4.409, 4.409, 8.635], [-4.409, 8.818, 8.635], [0.0, 0.0, 8.635], [0.0, 4.409, 8.635], [0.0, 8.818, 8.635], [-2.204, 6.613, 8.635], [-2.204, 11.022, 8.635], [-6.613, 6.613, 8.635], [2.204, 6.613, 8.635], [-2.204, 2.204, 8.635], [-2.217, 6.595, 11.769], [-2.188, 11.011, 11.77], [-6.578, 6.62, 11.773], [2.204, 6.544, 11.793], [-2.182, 2.264, 11.791], [-4.423, 4.393, 11.738], [-4.384, 8.839, 11.723], [0.014, -0.067, 12.174], [0.011, 4.397, 11.733], [0.026, 8.869, 12.167], [-6.235, 14.514, 14.863], [-6.823, 11.863, 14.869], [-3.003, 18.031, 14.83], [-3.593, 15.406, 14.851], [-8.299, 16.275, 14.823], [-8.88, 13.617, 14.709], [-9.455, 10.972, 14.851], [-5.646, 17.167, 14.827], [-10.348, 18.044, 14.83], [-10.924, 15.398, 14.873], [-11.535, 12.744, 14.836], [-7.708, 18.918, 14.846], [-4.172, 12.746, 14.715], [-13.58, 14.495, 14.815], [-9.748, 20.689, 14.849], [-5.156, 15.66, 16.962], [-5.733, 13.016, 16.961], [-6.324, 10.365, 16.941], [-2.506, 16.539, 16.954], [-7.2, 17.416, 16.947], [-7.821, 14.77, 16.916], [-8.385, 12.138, 16.956], [-4.56, 18.307, 16.962], [-9.27, 19.188, 16.958], [-9.853, 16.547, 16.968], [-10.424, 13.891, 16.938], [-6.624, 20.068, 16.946], [-11.913, 18.297, 16.929], [-12.52, 15.681, 16.918], [-13.076, 13.023, 16.964], [-4.064, 16.813, 19.085], [-4.652, 14.168, 19.085], [-5.24, 11.522, 19.085], [-5.828, 8.877, 19.085], [-6.122, 18.576, 19.085], [-6.71, 15.931, 19.085], [-7.298, 13.286, 19.085], [-7.886, 10.64, 19.085], [-8.179, 20.34, 19.085], [-8.767, 17.695, 19.085], [-9.355, 15.049, 19.085], [-9.943, 12.404, 19.085], [-10.825, 19.458, 19.085], [-11.413, 16.813, 19.085], [-12.0, 14.168, 19.085], [-6.22, 14.462, 21.272], [-6.808, 11.816, 21.272], [-2.987, 17.989, 21.272], [-3.575, 15.343, 21.272], [-8.277, 16.225, 21.272], [-8.865, 13.58, 21.272], [-9.453, 10.934, 21.272], [-5.632, 17.107, 21.272], [-10.335, 17.989, 21.272], [-10.923, 15.343, 21.272], [-11.511, 12.698, 21.272], [-7.69, 18.87, 21.272], [-4.162, 12.698, 21.272], [-13.568, 14.462, 21.272], [-9.747, 20.634, 21.272]]}, "structure_relaxed_by_DFT": {"cell_angstrom": [[4.409, 8.818, 0.0], [-8.818, 4.409, 0.0], [0.0, 0.0, 26.772]], "elements": ["K", "K", "K", "K", "K", "Cl", "Cl", "Cl", "Cl", "Cl", "K", "K", "K", "K", "K", "Cl", "Cl", "Cl", "Cl", "Cl", "K", "K", "K", "K", "K", "Cl", "Cl", "Cl", "Cl", "Cl", "Rh", "Rh", "Rh", "Rh", "Rh", "Rh", "Rh", "Rh", "Rh", "Rh", "Rh", "Rh", "Rh", "Rh", "Rh", "Rh", "Rh", "Rh", "Rh", "Rh", "Rh", "Rh", "Rh", "Rh", "Rh", "Rh", "Rh", "Rh", "Rh", "Rh", "Rh", "Rh", "Rh", "Rh", "Rh", "Rh", "Rh", "Rh", "Rh", "Rh", "Rh", "Rh", "Rh", "Rh", "Rh", "Rh", "Rh", "Rh", "Rh", "Rh", "Rh", "Rh", "Rh", "Rh", "Rh", "Rh", "Rh", "Rh", "Rh", "Rh"], "positions_angstrom": [[-2.203, 6.613, 5.518], [-2.203, 11.022, 5.518], [-6.612, 6.613, 5.518], [2.206, 6.613, 5.518], [-2.203, 2.204, 5.518], [-4.409, 4.409, 5.5], [-4.409, 8.818, 5.5], [-8.818, 4.409, 5.5], [0.0, 4.409, 5.5], [0.0, 8.818, 5.5], [-4.409, 4.409, 8.635], [-4.409, 8.818, 8.635], [0.0, 0.0, 8.635], [0.0, 4.409, 8.635], [0.0, 8.818, 8.635], [-2.204, 6.613, 8.635], [-2.204, 11.022, 8.635], [-6.613, 6.613, 8.635], [2.204, 6.613, 8.635], [-2.204, 2.204, 8.635], [-2.227, 6.589, 11.749], [-2.187, 11.01, 11.742], [-6.577, 6.634, 11.749], [2.194, 6.552, 11.756], [-2.187, 2.252, 11.753], [-4.427, 4.382, 11.727], [-4.383, 8.847, 11.735], [0.025, -0.081, 12.167], [-0.001, 4.4, 11.724], [0.023, 8.872, 12.135], [-6.236, 14.521, 14.852], [-6.823, 11.866, 14.853], [-3.014, 18.028, 14.817], [-3.595, 15.408, 14.845], [-8.301, 16.291, 14.814], [-8.886, 13.609, 14.694], [-9.468, 10.974, 14.844], [-5.636, 17.171, 14.814], [-10.339, 18.043, 14.821], [-10.933, 15.402, 14.86], [-11.538, 12.748, 14.828], [-7.719, 18.915, 14.834], [-4.188, 12.76, 14.697], [-13.588, 14.491, 14.805], [-9.751, 20.693, 14.838], [-5.158, 15.663, 16.964], [-5.723, 13.017, 16.951], [-6.323, 10.372, 16.944], [-2.504, 16.54, 16.955], [-7.201, 17.418, 16.951], [-7.81, 14.774, 16.923], [-8.382, 12.143, 16.949], [-4.561, 18.314, 16.966], [-9.273, 19.192, 16.962], [-9.854, 16.545, 16.967], [-10.421, 13.899, 16.933], [-6.623, 20.072, 16.951], [-11.914, 18.297, 16.933], [-12.51, 15.674, 16.924], [-13.078, 13.024, 16.968], [-4.064, 16.812, 19.061], [-4.652, 14.166, 19.061], [-5.24, 11.521, 19.061], [-5.828, 8.876, 19.061], [-6.122, 18.575, 19.061], [-6.709, 15.93, 19.061], [-7.297, 13.284, 19.061], [-7.885, 10.639, 19.061], [-8.179, 20.339, 19.061], [-8.767, 17.693, 19.061], [-9.355, 15.048, 19.061], [-9.943, 12.403, 19.061], [-10.824, 19.457, 19.061], [-11.412, 16.812, 19.061], [-12.0, 14.166, 19.061], [-6.22, 14.46, 21.248], [-6.807, 11.815, 21.248], [-2.986, 17.987, 21.248], [-3.574, 15.342, 21.248], [-8.277, 16.224, 21.248], [-8.865, 13.578, 21.248], [-9.453, 10.933, 21.248], [-5.632, 17.106, 21.248], [-10.334, 17.987, 21.248], [-10.922, 15.342, 21.248], [-11.51, 12.697, 21.248], [-7.689, 18.869, 21.248], [-4.162, 12.697, 21.248], [-13.568, 14.46, 21.248], [-9.747, 20.633, 21.248]]}, "notes_on_the_results": {"warnings": ["The ceramic's top, from which the height is taken, is at its highest Cl, and 0.41 Å above the bare face's. Of the atoms in its outer 1 Å, 2 of 5 Cl have risen by 0.40 to 0.44 Å. The rest have kept their heights within 0.1 Å.", "The ceramic itself would cleave for less than the work of adhesion, at 0.41 J/m²."]}, "run_times": ["search of a film's placings with PET-MAD (90 atoms): 44 s on 16 vCPUs (Intel Xeon).", "r²SCAN+rVV10 relaxation of a slab, 5 runs (30 to 90 atoms): 30 to 376 s each on 16 vCPUs (AMD EPYC, Intel Xeon).", "r²SCAN+rVV10 levels of a slab (90 atoms): 71 s on 16 vCPUs (AMD EPYC)."]}